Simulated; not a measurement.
{"formula": "Rb2CrBrCl3", "space_group": "Aea2", "property": "magnetic ordering temperature, exchange couplings and magnons", "method": {"name": "r²SCAN+U+rVV10 (U = 1 eV on Cr) fit to collinear orders' energies, with a classical Monte Carlo", "program": "The DFT code and UppASD 6.0.2", "known_error": "On oxides and fluorides with a U it was mostly too low, and came within a quarter of the measured ordering temperature for 7 of 9 in our first test but only 1 of 11 in a second, where it gave 0.1 to 2 times the measured one, and it was far too high for a ferromagnetic iodide."}, "notes": ["These values belong to the calculated collinear order, which may well not be the real one, and another order would have others.", "The couplings are from the energies of collinear orders, with the relaxed crystal held. 14 runs were made, in cells of up to 28 atoms. The k-meshes have 12 to 36 points.", "The Curie–Weiss temperature is much rougher than an ordering temperature, and can have the wrong sign where couplings compete.", "A coupling's neighbours are the number of such pairs that an atom of its first site has, on average.", "With the same couplings, quantum spins S would have mean-field and Curie–Weiss temperatures (S + 1)/S times as large as these classical ones.", "With a U the couplings and magnons may still be too strong. Classical spins order too low, which can hide that in the temperature.", "The remaining notes are on the crystal's structure and ground state.", "In our tests on five chlorides and bromides, the gap in r²SCAN with a U was up to 1.5 eV too narrow.", "r²SCAN+U+rVV10 can choose the wrong magnetic order, or give one to a crystal that really has none."], "caution": "Some of these results are doubtful; see the notes after them.", "values": {"curie_temperature_K": 141, "mean_field_temperature_K": 335, "curie_weiss_temperature_K": 335, "model_keeps_the_order": true, "magnon_bandwidth_meV": 87, "mean_spins_with_what_they_induce_μB": {"Cr": 4.0}, "chief_couplings": [{"pair": "Cr–Cr", "distance_Å": 5.06, "neighbours": 4, "J_meV": 21.7}]}, "measured": ["Measured on Rb2CrCl3Br (phase not stated): Curie temperature 55 K."], "structure": {"cell": {"a": 7.157, "b": 7.157, "c": 16.132}, "sites": [["Rb", "4a", 0, 0, 0], ["Rb", "4a", 0, 0, 0.2749], ["Cr", "4a", 0, 0, 0.6317], ["Br", "4a", 0, 0, 0.7937], ["Cl", "4a", 0, 0, 0.4808], ["Cl", "8b", 0.2358, 0.2358, 0.6339]], "relaxed_in": "r²SCAN+U+rVV10 (U = 1 eV on Cr)", "starting_structure": "a calculated one from the Materials Project"}, "ground_state": {"method": "r²SCAN+U+rVV10", "program": "dft", "energy_above_hull_meV_per_atom": 2, "magnetic_order": "ferromagnetic", "kind_of_order_is_decided_in_this_method": false}, "notes_on_the_results": {"notes": ["They are fitted to E = −Σ J e·e over pairs of unit vectors, so a positive J favours parallel spins. There are 5 couplings, out to 8.8 Å, which take in those of longer bonds. Of the couplings, 4 are too small to tell from none, and taken as none. The fit misses the energies by 1.8 meV per spin, where those energies span 89 meV per spin. So large a misfit could hide weak couplings that matter, so the results are rough.", "All of one atom's couplings add up to: Cr +86.6 meV.", "In the model this order is stable against every small turn, so no spiral, canting or other order lies lower.", "In one direction its order has next to no stiffness, since its layers or chains are hardly coupled or since couplings cancel, and a lone layer or chain of such spins never quite orders. So the Monte Carlo's figure is only an estimate: the temperature at which the order spreads across the finite sample that was simulated, or across one of its layers. Whether and where the real crystal orders would depend on its anisotropy and on quantum fluctuations, which are left out.", "The magnons are from linear spin-wave theory without anisotropy, and some spins twist almost freely, at least in one direction, so no stiffness is given for the long waves.", "The remaining notes are on the crystal's structure and ground state.", "The magnetic order is undecided, since the lowest states are too close to rank with confidence.", "The gap depends on the order: in r²SCAN+U+rVV10 and on the same k-points, another state, with opposed spins and no net moment, has a gap that is 0.05 eV wider."]}, "run_times": {"this_property": ["r²SCAN+U+rVV10 single point, 13 runs (spin-polarised): from 15 s (14 atoms, 36 k-points) to 45 s (28 atoms, 12 k-points) on 16 vCPUs (Intel Xeon), summing to 6.8 min.", "r²SCAN+U+rVV10 single point (14 atoms, 36 k-points, spin-polarised): 32 s on 4 vCPUs (Intel Xeon).", "UppASD, classical Heisenberg Monte Carlo temperature scan with the model's ground state and spin waves (2 spins and 4 couplings per cell, supercells of some thousands of spins): 20 s on 16 vCPUs (Intel Xeon).", "Together these used 1.9 vCPU-hours."]}}